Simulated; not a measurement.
{"formula": "Mg5Ag", "space_group": "R32", "property": "plasma frequency and Fermi velocity", "method": {"name": "r²SCAN", "program": "The DFT code and BoltzTraP2 26.3.1", "known_error": "In our tests on 28 metals, its plasma frequencies missed the measured ones by 13% in the median and were mostly too high, most of all in the magnets Fe and FeSn, at 1.7 and 2.6 times the measured."}, "notes": ["BoltzTraP2 interpolated the bands from 189 irreducible k-points. The sums over the Fermi surface are at 300 K, without spin–orbit coupling. The plasma frequency is Drude's, unscreened. All electrons are taken to have one mean free path λ, which isn't calculated. Correlations that make electrons heavier are left out."], "caution": "The crystal's structure or ground state is in some doubt; see the notes after the results.", "values": {"plasma_frequency_eV": 6.09, "rms_fermi_velocity_1e5_m_per_s": 10.6, "resistivity_times_mean_free_path_1e-16_ohm_m2": 15.2, "lowest_plasma_frequency_eV": 5.78, "highest_plasma_frequency_eV": 6.66, "resistivity_times_mean_free_path_along_best_axis_1e-16_ohm_m2": 13.2, "resistivity_times_mean_free_path_along_worst_axis_1e-16_ohm_m2": 16.5}, "structure": {"cell": {"a": 5.373, "c": 14.881}, "sites": [["Mg", "6c", 0, 0, 0.1646], ["Mg", "9d", 0.6574, 0, 0], ["Ag", "3b", 0, 0, 0.5]], "relaxed_in": "r²SCAN", "starting_structure": "a calculated one from the Alexandria database"}, "ground_state": {"method": "r²SCAN", "program": "dft", "energy_above_hull_meV_per_atom": 37, "magnetic_order": "none"}, "notes_on_the_results": {"notes": ["The plasma frequency is 5.78 eV in the ab plane and 6.66 along c, with a root mean square of 6.09. On their own k-mesh, these sums have 0.26 states per eV and atom at the Fermi level.", "The resistivity times λ is 16.5 × 10⁻¹⁶ Ω m² in the ab plane and 13.2 along c, with a harmonic mean of 15.2.", "The remaining notes are on the crystal's structure and ground state.", "Another structure of this formula, one from the Materials Project in space group P-62m, lies 7 meV per atom below the crystal."]}, "run_times": {"this_property": ["r²SCAN single point with band energies, 2 runs (6 atoms, 432 k-points): 26 s (bands at 189 k-points) and 28 s (bands at 85 k-points) on 4 vCPUs (Intel Xeon).", "r²SCAN single point with band energies (6 atoms, 432 k-points, bands at 320 k-points): 15 s on 16 vCPUs (Intel Xeon).", "BoltzTraP2, band interpolation and Boltzmann transport, 2 runs (6 atoms, 6 bands): 12 s (189 irreducible k-points) and 16 s (85 irreducible k-points) on 4 vCPUs (AMD EPYC).", "Together these used 9.5 vCPU-minutes."]}}